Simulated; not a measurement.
{"formula": "Ba(BF4)(PF6)", "space_group": "P-62m", "property": "vacancy", "of": {"defect": "P vacancy", "charge": 0}, "method": {"name": "r²SCAN supercell, relaxed in a fixed cell", "program": "dft", "known_error": "In 25 pure metals the vacancy's energy was 0.3 eV from the measured one on average and up to 1.1 eV off, and five vacancies other than O's in compounds with a gap were 0.2 to 1.1 eV too low; no alloy or metallic compound was checked, and of magnetic compounds only two oxides, whose O vacancies were 0.3 and 0.9 eV too high."}, "notes": ["Only the neutral defect was calculated, though in a crystal with a gap a charged one may cost less.", "The remaining notes are on the crystal's structure and ground state.", "The gap of a halide in r²SCAN is typically 25 to 35% too narrow, by our tests."], "values": {"formation_energy_with_its_atom_put_in_its_element_eV": null, "element_as": null, "change_of_net_moment_muB": null}, "structure": {"cell": {"a": 10.407, "c": 6.171}, "sites": [["Ba", "1a", 0, 0, 0], ["Ba", "2d", "1/3", "2/3", 0.5], ["B", "3g", 0.2486, 0, 0.5], ["P", "3f", 0.5623, 0, 0], ["F", "3f", 0.4098, 0, 0], ["F", "3f", 0.7174, 0, 0], ["F", "6i", 0.1717, 0, 0.3148], ["F", "6k", 0.1264, 0.39, 0.5], ["F", "12l", 0.1276, 0.6276, 0.1861]], "relaxed_in": "r²SCAN", "starting_structure": "a calculated one from the Materials Project"}, "ground_state": {"method": "r²SCAN", "program": "dft", "energy_above_hull_meV_per_atom": 0, "magnetic_order": "none"}, "notes_on_the_results": {"notes": ["Its energy isn't settled. Of the 40 atoms over 5.0 Å away, it moves 1 by more than the 0.5 Å that is allowed. The largest such move is F's 0.51 Å, so the supercell may be too small for it, or the crystal unstable. In a supercell of 78 atoms that repeats every 10.4 Å, the calculation gave 18.37 eV for the vacancy, against black P (space group Cmce; measured enthalpies usually start from red P or else from white P, which lies higher). The vacancy is set against the supercell relaxed without it, which lies 0.07 eV under the undistorted crystal. The cell's net moment changed by 1.00 μB. A lone vacancy's energy in this crystal may be very different, so nothing here counts as a value. A learned potential (PET-OMat) finds the crystal itself ready to distort, as DFT does, so DFT started from the undistorted crystal. There was no general search for other minima, and one may be lower. Nine further starting structures for DFT had a new bond or two between the vacancy's anions, or one anion moved into the empty site. One of the first kind gave the lowest form. Its lead over the other forms may include the crystal's own gain."]}, "run_times": {"this_property": ["The learned potential PET-OMat, relaxations of a supercell with a vacancy (77 atoms, 1 defect position): 4.0 min on 16 vCPUs (AMD EPYC).", "r²SCAN relaxation in a fixed cell, 21 runs (2×2×2 k-mesh): from 48 s (77 atoms, spin-polarised, 7 steps) to 8.1 min (77 atoms, spin-polarised, 13 steps) on 16 vCPUs, summing to 70 min.", "r²SCAN single point, 17 runs: from 23 s to 5.0 min (both of those: 77 atoms, 2×2×2 k-mesh, spin-polarised) on 16 vCPUs, summing to 24 min.", "r²SCAN single point, 2 runs (39 atoms): 25 s (16 k-points) and 60 s (54 k-points) on 4 vCPUs (Intel Xeon).", "Together these used 26 vCPU-hours.", "Its runs, timed or not, include those on the perfect crystal, but not any shared ones behind its element's energy."]}}